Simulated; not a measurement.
{"formula": "Rh2VSi", "space_group": "Cmcm", "property": "plasma frequency and Fermi velocity", "method": {"name": "r²SCAN", "program": "The DFT code and BoltzTraP2 26.3.1", "known_error": "In our tests on 28 metals, its plasma frequencies missed the measured ones by 13% in the median and were mostly too high, most of all in the magnets Fe and FeSn, at 1.7 and 2.6 times the measured."}, "notes": ["BoltzTraP2 interpolated the bands from 420 irreducible k-points. The sums over the Fermi surface are at 300 K, without spin–orbit coupling. The plasma frequency is Drude's, unscreened. All electrons are taken to have one mean free path λ, which isn't calculated. Correlations that make electrons heavier are left out.", "These are the figures of the magnetic order that is given, and can change much with that order.", "The remaining notes are on the crystal's structure and ground state.", "r²SCAN can give a metal moments that are too large, or that the real one lacks, and can choose the wrong order."], "structure": {"cell": {"a": 2.836, "b": 10.599, "c": 7.128}, "sites": [["Rh", "8f", 0, 0.1291, 0.0464], ["V", "4c", 0, 0.4711, 0.25], ["Si", "4c", 0, 0.7562, 0.25]], "relaxed_in": "r²SCAN", "starting_structure": "a calculated one from the Alexandria database"}, "values": {"plasma_frequency_eV": 2.67, "rms_fermi_velocity_1e5_m_per_s": 2.26, "resistivity_times_mean_free_path_1e-16_ohm_m2": 19.1, "lowest_plasma_frequency_eV": 1.75, "highest_plasma_frequency_eV": 3.85, "resistivity_times_mean_free_path_along_best_axis_1e-16_ohm_m2": 9.8, "resistivity_times_mean_free_path_along_worst_axis_1e-16_ohm_m2": 37.4}, "ground_state": {"method": "r²SCAN", "program": "dft", "energy_above_hull_meV_per_atom": 18, "magnetic_order": "antiferromagnetic"}, "notes_on_the_results": {"notes": ["The plasma frequency is 3.85 eV along a, 1.87 along b and 1.75 along c, with a root mean square of 2.67. On their own k-mesh, these sums have 0.72 states per eV and atom at the Fermi level.", "The resistivity times λ is 9.80 × 10⁻¹⁶ Ω m² along a, 35.8 along c and 37.4 along b, with a harmonic mean of 19.1."]}, "run_times": {"this_property": ["r²SCAN single point with band energies, 5 runs (16 atoms, 480 k-points, spin-polarised): from 29 s (bands at 78 k-points) to 66 s (bands at 320 k-points) on 16 vCPUs (AMD EPYC), summing to 4.1 min.", "BoltzTraP2, band interpolation and Boltzmann transport, 3 runs (16 atoms, 20 bands): from 3 s (78 irreducible k-points) to 5 s (420 irreducible k-points) on 4 vCPUs (AMD EPYC), summing to 12 s.", "Together these used 66 vCPU-minutes."]}}